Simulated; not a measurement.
{"formula": "ErCoIn5", "space_group": "P4/mmm", "property": "plasma frequency and Fermi velocity", "method": {"name": "r²SCAN", "program": "Our DFT code and BoltzTraP2 26.3.1", "known_error": "In our tests on 28 metals, its plasma frequencies missed the measured ones by 13% in the median and were mostly too high, most of all in the magnets Fe and FeSn, at 1.7 and 2.6 times the measured."}, "notes": ["BoltzTraP2 interpolated the bands from 847 irreducible k-points. The sums over the Fermi surface are at 300 K, without spin–orbit coupling. The plasma frequency is Drude's, unscreened. All electrons are taken to have one mean free path λ, which isn't calculated. Correlations that make electrons heavier are left out.", "The remaining notes are on the crystal's structure and ground state.", "Er is calculated as trivalent, with its 4f electrons held in the core, so their moment and levels are left out. Its PAW file is pslibrary's, regenerated with an added f projector that was set by agreement with VASP.", "r²SCAN puts the magnetic metals Cr, Fe and Co too low in energy beside many of their compounds, so one that has been made can seem unstable, most of all where that element is among its competing phases."], "values": {"plasma_frequency_eV": 4.42, "rms_fermi_velocity_1e5_m_per_s": 7.23, "resistivity_times_mean_free_path_1e-16_ohm_m2": 18.9, "lowest_plasma_frequency_eV": 3.55, "highest_plasma_frequency_eV": 4.8, "resistivity_times_mean_free_path_along_best_axis_1e-16_ohm_m2": 16.3, "resistivity_times_mean_free_path_along_worst_axis_1e-16_ohm_m2": 27.7}, "structure": {"cell": {"a": 4.529, "c": 7.407}, "sites": [["Er", "1a", 0, 0, 0], ["Co", "1b", 0, 0, 0.5], ["In", "1c", 0.5, 0.5, 0], ["In", "4i", 0, 0.5, 0.3062]], "relaxed_in": "r²SCAN", "starting_structure": "a calculated one from the Materials Project"}, "ground_state": {"method": "r²SCAN", "program": "our DFT code", "energy_above_hull_meV_per_atom": 1, "magnetic_order_without_4f_moments": "none"}, "notes_on_the_results": {"notes": ["The plasma frequency is 4.80 eV in the ab plane and 3.55 along c, with a root mean square of 4.42. On their own k-mesh, these sums have 0.31 states per eV and atom at the Fermi level.", "The resistivity times λ is 16.3 × 10⁻¹⁶ Ω m² in the ab plane and 27.7 along c, with a harmonic mean of 18.9."]}, "run_times": {"this_property": ["Our DFT code, r²SCAN single point with band energies, 2 runs (7 atoms, 294 k-points): 15 s (bands at 63 k-points) and 18 s (bands at 144 k-points) on 4 vCPUs (AMD EPYC).", "Our DFT code, r²SCAN single point with band energies, 5 runs (7 atoms, 294 k-points): from 10 s (bands at 324 k-points) to 16 s (bands at 320 k-points) on 16 vCPUs (AMD EPYC), summing to 64 s.", "BoltzTraP2, band interpolation and Boltzmann transport, 4 runs (7 atoms, 5 bands): from 8 s (63 irreducible k-points) to 11 s (847 irreducible k-points) on 4 vCPUs (AMD EPYC), summing to 35 s.", "Together these used 22 vCPU-minutes."]}}